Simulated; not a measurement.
{"formula": "KMgScS3", "space_group": "P2_1/m", "property": "refractive index and optical absorption", "method": {"name": "r²SCAN+rVV10 by independent particles, moved to HSE06's gap, without excitons, local fields, phonons or spin–orbit coupling", "program": "dft", "known_error": "In our tests on 54 crystals with direct gaps over 1.2 eV, it missed the refractive index measured below the gap by 3% on average, while Abbe numbers were about a quarter too high, and absorption near the edge was often only half the measured."}, "notes": ["The onsets share the error of HSE06's gap. In our tests on 150 semiconductors to which it gave 1 to 4 eV, HSE06 missed the measured gap by 0.3 eV on average, and was up to about 1 eV too narrow in ionic ones.", "The remaining notes are on the crystal's structure and ground state.", "The gap in r²SCAN+rVV10 is typically 20 to 30% too narrow, by our tests."], "structure": {"cell": {"a": 8.344, "b": 3.911, "c": 9.393, "beta": 108.13}, "sites": [["K", "2e", 0.2176, 0.25, 0.2366], ["Mg", "2e", 0.09, 0.25, 0.6151], ["Sc", "2e", 0.6667, 0.25, 0.1246], ["S", "2e", 0.1223, 0.25, 0.8736], ["S", "2e", 0.5284, 0.25, 0.8487], ["S", "2e", 0.7883, 0.25, 0.4558]], "relaxed_in": "r²SCAN+rVV10", "starting_structure": "a calculated one from the Open Quantum Materials Database"}, "values": {"refractive_index_at_long_wavelengths": 2.11, "electronic_permittivity": 4.46, "refractive_index_at_589_nm": 2.21, "refractive_index_at_589_nm_by_polarisation": {"at 36° from a": 2.11, "at 54° from c": 2.26, "along b": 2.27}, "birefringence_at_long_wavelengths": 0.122, "birefringence_at_589_nm": 0.154, "abbe_number": 15, "onset_of_direct_absorption_at_1_per_μm_eV": 3.74, "onset_above_band_gap_eV": 0.47, "onset_of_direct_absorption_at_10_per_μm_eV": 3.96, "direct_absorption_at_589_nm_per_μm": 0, "efficiency_of_an_ideal_solar_cell_0.5_μm_thick_by_direct_absorption_percent": 0.5}, "ground_state": {"method": "r²SCAN+rVV10", "program": "dft", "energy_above_hull_meV_per_atom": 108, "magnetic_order": "none"}, "notes_on_the_results": {"notes": ["Every transition is moved up by 0.73 eV, which makes the least direct gap 3.26 eV, as in HSE06. That is also its band gap.", "The transition across r²SCAN+rVV10's least direct gap, at Γ, is forbidden or nearly so: its Kane energy 2|p|²/m is under 0.01 eV. The first transition at that point whose mean Kane energy is 1 eV or more lies 0.72 eV higher.", "Direct absorption that is under 1 per μm, but can still matter in a thick piece, begins at the least direct gap of 3.26 eV.", "Some polarisation reaches 1 per μm at 3.71 eV, and at 3.85 eV all of them do, a spread of 0.14 eV. The first polarisation lies perpendicular to the bc plane and the last along c, 90° apart.", "Up to 10 eV, the mean ε₂, smoothed by 0.1 eV, has 5 peaks, of which the lowest in energy and the most prominent are 5.5 at 4.3 eV, 5.5 at 5.6 eV, 5.7 at 6.3 eV and 5.5 at 8.2 eV."]}, "run_times": {"this_property": ["HSE06 single point with band energies (12 atoms, 48 k-points, bands at 4 k-points): 20 s on 16 vCPUs (Intel Xeon).", "r²SCAN+rVV10 single point with independent-particle optics (12 atoms, 60 k-points, 30-point k-mesh for the optics, 112 bands, k·p interpolation between the k-points): 96 s on 4 vCPUs (Intel Xeon).", "r²SCAN+rVV10 single point with independent-particle optics (12 atoms, 60 k-points, 1 k-point for the optics, 35 empty bands): 41 s on 4 vCPUs (Intel Xeon).", "Together these used 14 vCPU-minutes."]}}